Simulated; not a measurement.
{"formula": "Cu2Ge", "space_group": "P-62m", "property": "electric field gradients and quadrupole couplings", "method": {"name": "r²SCAN", "program": "dft", "known_error": "In our tests on 74 crystals, 83 quadrupole couplings of various elements lay typically 10% from the measured ones, and within 25% four times in five, though small ones can be far off."}, "notes": ["The gradients are for atoms at rest. Vzz is the tensor's principal value of largest size. A coupling is the size of eQVzz/h, for the isotope's tabulated quadrupole moment Q (Stone, IAEA, INDC(NDS)-0833, 2021). A site's number counts its element's sites in the structure's order."], "caution": "Some of these results are doubtful; see the notes after them.", "values": {"sites": {"Cu1": {"Vzz_1e21_V_per_m2": 0.88, "asymmetry": 0.44, "Vzz_axis": "at right angles to c", "isotope": "63Cu", "quadrupole_coupling_size_MHz": 4.67, "highest_NQR_line_MHz": 2.41}, "Cu2": {"Vzz_1e21_V_per_m2": -0.31, "asymmetry": 0.47, "Vzz_axis": "along c", "isotope": "63Cu", "quadrupole_coupling_size_MHz": 1.63, "highest_NQR_line_MHz": 0.843}, "Ge1": {"Vzz_1e21_V_per_m2": 8.09, "asymmetry": 0.0, "isotope": "73Ge", "quadrupole_coupling_size_MHz": 38.3, "highest_NQR_line_MHz": 6.39}, "Ge2": {"Vzz_1e21_V_per_m2": 8.78, "asymmetry": 0.0, "isotope": "73Ge", "quadrupole_coupling_size_MHz": 41.6, "highest_NQR_line_MHz": 6.94}}}, "structure": {"cell": {"a": 7.015, "c": 2.775}, "sites": [["Cu", "3f", 0.3649, 0, 0], ["Cu", "3g", 0.6978, 0, 0.5], ["Ge", "1a", 0, 0, 0], ["Ge", "2d", "1/3", "2/3", 0.5]], "relaxed_in": "r²SCAN", "starting_structure": "a calculated one from the Alexandria database"}, "ground_state": {"method": "r²SCAN", "program": "dft", "energy_above_hull_meV_per_atom": 120, "magnetic_order": "none"}, "notes_on_the_results": {"notes": ["At Cu1, a coarser mesh of k-points changes the gradient by 8%.", "At Cu2, a coarser mesh of k-points changes the gradient by 24%.", "By Löwdin's projections, Cu1's d orbitals hold 9.75 electrons, and dxy + dx²−y² − (dxz + dyz)/2 − dz² is +0.03, with z along the axis of Vzz; Cu2's d orbitals hold 9.75 electrons, and dxy + dx²−y² − (dxz + dyz)/2 − dz² is −0.03, with z along the axis of Vzz. These counts move charge from anions to cations, so they compare only between sites with like neighbours, and to about 0.03 electron. A positive imbalance makes Vzz more positive, but uneven p orbitals, which aren't counted, often outweigh it.", "At Ge1 and Ge2, a coarser mesh of k-points may change the gradient by up to a quarter, or by 0.04 × 10²¹ V/m² where it is small.", "The remaining notes are on the crystal's structure and ground state.", "Another structure of this formula, one from Alexandria in space group P4/nmm, lies 39 meV per atom below the crystal."]}, "run_times": {"this_property": ["r²SCAN single point with electric field gradients (9 atoms, 4,176 k-points): 23 s on 16 vCPUs (AMD EPYC).", "r²SCAN single point with electric field gradients (9 atoms, 1,863 k-points): 40 s on 4 vCPUs (AMD EPYC).", "r²SCAN single point (9 atoms, 882 k-points): 31 s on 4 vCPUs (AMD EPYC).", "Together these used 11 vCPU-minutes."]}}